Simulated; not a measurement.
{"formula": "In2HfI2Cl4", "space_group": "C2/m", "property": "electric field gradients and quadrupole couplings", "method": {"name": "r²SCAN+rVV10", "program": "dft", "known_error": "In our tests on 74 crystals, 83 quadrupole couplings of various elements lay typically 10% from the measured ones, and within 25% four times in five, though small ones can be far off."}, "notes": ["The gradients are for atoms at rest. Vzz is the tensor's principal value of largest size. A coupling is the size of eQVzz/h, for the isotope's tabulated quadrupole moment Q (Stone, IAEA, INDC(NDS)-0833, 2021).", "Spin–orbit coupling is left out, which can move the gradients at and beside In, Hf and I. In our tests it moved some heavy elements' by next to nothing, and Bi's in Bi₂Se₃ by over half.", "The remaining notes are on the crystal's structure and ground state.", "The gap of a halide in r²SCAN+rVV10 is typically 25 to 35% too narrow, by our tests."], "caution": "Some of these results are doubtful; see the notes after them.", "structure": {"cell": {"a": 12.189, "b": 7.011, "c": 6.952, "beta": 94.58}, "sites": [["In", "4i", 0.3227, 0, 0.7684], ["Hf", "2a", 0, 0, 0], ["I", "4i", 0.1424, 0, 0.3462], ["Cl", "8j", 0.1122, 0.2463, 0.8629]], "relaxed_in": "r²SCAN+rVV10", "starting_structure": "a calculated one from the Alexandria database"}, "values": {"sites": {"In": {"Vzz_1e21_V_per_m2": 2.57, "asymmetry": 0.84, "isotope": "115In", "quadrupole_coupling_size_MHz": 48.0, "highest_NQR_line_MHz": 7.52}, "Hf": {"Vzz_1e21_V_per_m2": 19.6, "asymmetry": 0.03, "isotope": "177Hf", "quadrupole_coupling_size_MHz": 1599, "highest_NQR_line_MHz": 343}, "I": {"Vzz_1e21_V_per_m2": 26.7, "asymmetry": 0.83, "isotope": "127I", "quadrupole_coupling_size_MHz": 444, "highest_NQR_line_MHz": 121}, "Cl": {"Vzz_1e21_V_per_m2": 3.87, "asymmetry": 0.45, "Vzz_axis": "towards a neighbouring Hf", "isotope": "35Cl", "quadrupole_coupling_size_MHz": 7.64, "highest_NQR_line_MHz": 3.95}}}, "ground_state": {"method": "r²SCAN+rVV10", "program": "dft", "energy_above_hull_meV_per_atom": 49, "magnetic_order": "none"}, "notes_on_the_results": {"notes": ["By Löwdin's projections, Cl's p orbital along the axis of Vzz holds 1.75 electrons, and the two across it 1.82 each on average. These counts move charge from anions to cations, so they compare only between sites with like neighbours, and to about 0.03 electron. In our tests an imbalance of under 0.2 electron followed the gradient poorly.", "Where the asymmetry is near 1, Vzz's sign and axis say little.", "The remaining notes are on the crystal's structure and ground state.", "The crystal's relaxation moved far from the starting structure."]}, "run_times": {"this_property": ["r²SCAN+rVV10 single point with electric field gradients (9 atoms, 135 k-points): 39 s on 4 vCPUs (Intel Xeon).", "r²SCAN+rVV10 single point (9 atoms, 135 k-points): 43 s on 4 vCPUs (Intel Xeon).", "Together these used 5.5 vCPU-minutes."]}}